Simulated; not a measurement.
{"formula": "TlEu2Se3", "space_group": "Immm", "property": "Mössbauer parameters", "of": {"nucleus": "151Eu"}, "method": {"name": "r²SCAN+rVV10", "program": "dft", "known_error": "In our tests its isomer shifts missed 26 measured ones by 1.3 mm/s on average, of a range of 14."}, "notes": ["The parameters are for atoms at rest. Velocities are for the γ ray of 21.54 keV. The coupling is eQVzz, for the ground level's tabulated quadrupole moment Q of +903 mb (Stone, IAEA, INDC(NDS)-0833, 2021).", "The isomer shift is against EuF₃, from the density at the nucleus by a straight line that is fitted to the measured shifts of 26 sites. It spreads the shifts of Eu(II) about half as widely again as they are measured. For Eu(III) it has held only in oxides and a fluoride. Beside Cl and Br, r²SCAN left that ion partly divalent, and its shift 4 mm/s too low. We haven't compared this nucleus's calculated couplings with measured ones.", "Spin–orbit coupling is left out, which can move the gradients at and beside Tl and Eu. In our tests it moved some heavy elements' by next to nothing, and Bi's in Bi₂Se₃ by over half.", "The gradients are those of the magnetic state, whose order, uneven filling of the orbitals or slight distortion can give a site a gradient or an asymmetry that the structure's symmetry forbids.", "In a metal, Eu that is really trivalent or of intermediate valence can come out too nearly divalent, with a shift that is several mm/s too low.", "Where the asymmetry is near 1, the signs and Vzz's axis say little.", "The remaining notes are on the crystal's structure and ground state.", "r²SCAN puts Eu's filled 4f levels too high, which narrows the gap of a compound of divalent Eu or closes it, and its volume can be 5% too small."], "caution": "The crystal's structure or ground state is in some doubt; see the notes after the results.", "values": {"sites": {"Eu": {"isomer_shift_mm_per_s": -8.1, "quadrupole_coupling_mm_per_s": -2.02, "Vzz_1e21_V_per_m2": -1.61, "asymmetry": 0.89, "Vzz_axis": "along a"}}}, "structure": {"cell": {"a": 4.326, "b": 6.03, "c": 13.277}, "sites": [["Tl", "2a", 0, 0, 0], ["Eu", "4i", 0, 0, 0.3359], ["Se", "2d", 0.5, 0, 0.5], ["Se", "4j", 0.5, 0, 0.1831]], "relaxed_in": "r²SCAN+rVV10", "starting_structure": "a guess, made by putting other elements into another crystal's structure, and relaxing or resizing it with learned potentials"}, "ground_state": {"method": "r²SCAN+rVV10", "program": "dft", "energy_above_hull_meV_per_atom": 5, "magnetic_order": "ferromagnetic", "kind_of_order_is_decided_in_this_method": false}, "notes_on_the_results": {"notes": ["No hyperfine field is given, since in our tests at Eu and Gd its contact part was 3 to 8 times the whole measured field.", "The remaining notes are on the crystal's structure and ground state.", "The magnetic order is undecided, since the lowest states are too close to rank with confidence.", "r²SCAN+rVV10 can choose the wrong magnetic order in a metal."]}, "run_times": {"this_property": ["r²SCAN+rVV10 single point with electric field gradients, 2 runs (6 atoms, spin-polarised): 92 s (1,125 k-points) and 1.8 min (2,560 k-points) on 16 vCPUs (Intel Xeon)."]}}